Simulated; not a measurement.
{"material": "amorphous Nb₀.₉B₀.₁O₂.₄ on SiGe", "family": "amorphous insulators on silicon, germanium and other cubic channels", "design": {"channel": "SiGe", "host": "Nb", "guest": "B", "share": 0.1, "nitrogen": 0}, "what": "one periodic stack of amorphous Nb₀.₉B₀.₁O₂.₄ and SiGe(001), with two interfaces", "formula": "Nb31B3Ge44O98Si44", "method": "A stack is periodic, with two abrupt interfaces on SiGe(001), and has no native oxide, interlayer, hydrogen or fixed charge. The insulator has just enough extra anions to take the electrons of the faces' cut bonds. The channel is an unstrained, ordered cell of eight atoms, and not a random alloy. The insulator was melted and quenched between the faces by the learned potential PET-MAD, with every mass set to 25 u, under restraints that keep the channel whole, its back bonds free of anions, the anions apart and the film unpolarised. Then r²SCAN relaxed it for up to about eight steps at one k-point, with the channel's inner planes held, and lined up the two sides by the potentials at their atoms. The insulator's edges are medians over 6 cells of the glass alone, which PET-MAD quenched and r²SCAN relaxed. They are from PBE0 with 1/ε∞ of exact exchange, in one snapshot of PET-MAD's zero-point and 300 K vibrations. The channel's edges are HSE06's at r²SCAN's lattice, with the valence edge raised as spin–orbit coupling raises r²SCAN's. The code is our DFT code, but for the channel's lattice and spin–orbit shift and the glass's ε∞, which are VASP's.", "check_against_measurements": {"summary": "This method failed its check, against internal photoemission from one group on 12 channels and photoemission from seven groups on silicon. Between channels, a change in the insulator's conduction edge over the channel's valence edge was 0.68 eV off (root mean square), where 0.5 was allowed and predicting no change gives 0.70. A change of insulator was 0.69 eV off for electrons, against 0.64, and 0.87 for holes, against 0.92. Without silica, both were about twice as far off as predicting no change. Against internal photoemission, the conduction edges of insulators other than silica lay 0.5 eV too low on silicon, on average, and 0.5 eV too high on germanium. Barriers for holes were 0.7 eV too high on average, and Al₂O₃'s and HfO₂'s on silicon 0.9 to 2.3 eV too high. Nine of the alloy channels weren't compared, SiGe among them. The channel's gap, which the barrier for electrons subtracts, is unchecked, as are the density, the permittivity and the bonds.", "properties": {}}, "caveats": ["The potential feels no long-range field, and it sets where the ions near the interface end up, and so the interface's dipole. Melting eight pairs again in r²SCAN moved their mean barriers by up to 0.7 eV, and the standard errors leave that out.", "A stack has a gap if r²SCAN gives it over 0.3 eV at its one k-point. The others are averaged in, and the mean is unsound if they are the majority.", "By our own rule, a cell is partly crystallised if its cations' strongest Bragg peak is over half a perfect crystal's. Glassy ones have 0.15 to 0.4 of it, and some lie between.", "The hybrid's gaps of these glasses can miss those of real films by about 2 eV either way. Silica's is 9.9 eV against a measured 8.9 (Afanas'ev and Stesmans, 2000)."], "this_stack": {"electron_barrier_ev": null, "hole_barrier_ev": null, "r2scan_gap_at_one_k_point_ev": 0.136}, "mean_of_all_stacks": {"electron_barrier_ev": null, "hole_barrier_ev": null, "percent_with_a_gap": 40.0}, "partly_crystallised": false, "strongest_bragg_peak_of_the_cations": 0.227, "mean_atom_of_the_channel_faces": {"bonds_to_insulator_anions": 2.062, "bonds_to_insulator_cations": 0.0, "bonds_along_the_face": 0.0, "share_with_under_four_bonds": 0.0}, "largest_force_left_ev_angstrom": 0.988, "quench_ps": 14.1, "structure_from_learned_potential": {"lattice_angstrom": [[11.106, 0.0, 0.0], [0.0, 11.106, 0.0], [0.0, 0.0, 35.705]], "sites_fractional": [["Si", 0.0101, 0.0122, 0.3943], ["Ge", 0.3066, 0.2954, 0.3901], ["Si", 0.0395, 0.5072, 0.3886], ["Ge", 0.2381, 0.7334, 0.385], ["Si", 0.5002, 0.9885, 0.3891], ["Ge", 0.7057, 0.2018, 0.3921], ["Si", 0.5107, 0.4999, 0.3843], ["Ge", 0.7103, 0.7139, 0.3932], ["Si", 0.1389, 0.3752, 0.3483], ["Ge", 0.3884, 0.1249, 0.3511], ["Si", 0.1197, 0.8846, 0.3518], ["Ge", 0.3849, 0.6237, 0.3472], ["Si", 0.6254, 0.3646, 0.3498], ["Ge", 0.8733, 0.1144, 0.3528], ["Si", 0.6182, 0.8654, 0.35], ["Ge", 0.8799, 0.6169, 0.3562], ["Si", 0.0022, 0.2469, 0.3135], ["Ge", 0.2486, 0.0051, 0.3126], ["Si", 0.999, 0.7495, 0.3141], ["Ge", 0.2503, 0.5027, 0.309], ["Si", 0.5034, 0.2492, 0.3101], ["Ge", 0.7459, 0.9948, 0.312], ["Si", 0.5031, 0.7507, 0.3094], ["Ge", 0.7522, 0.498, 0.3131], ["Si", 0.1223, 0.125, 0.2722], ["Ge", 0.3778, 0.375, 0.2722], ["Si", 0.1223, 0.625, 0.2722], ["Ge", 0.3778, 0.875, 0.2722], ["Si", 0.6223, 0.125, 0.2722], ["Ge", 0.8778, 0.375, 0.2722], ["Si", 0.6223, 0.625, 0.2722], ["Ge", 0.8778, 0.875, 0.2722], ["Si", 0.0027, 0.0, 0.2333], ["Ge", 0.2472, 0.25, 0.2333], ["Si", 0.0027, 0.5, 0.2333], ["Ge", 0.2472, 0.75, 0.2333], ["Si", 0.5027, 0.0, 0.2333], ["Ge", 0.7472, 0.25, 0.2333], ["Si", 0.5027, 0.5, 0.2333], ["Ge", 0.7472, 0.75, 0.2333], ["Si", 0.1223, 0.375, 0.1944], ["Ge", 0.3778, 0.125, 0.1944], ["Si", 0.1223, 0.875, 0.1944], ["Ge", 0.3778, 0.625, 0.1944], ["Si", 0.6223, 0.375, 0.1944], ["Ge", 0.8778, 0.125, 0.1944], ["Si", 0.6223, 0.875, 0.1944], ["Ge", 0.8778, 0.625, 0.1944], ["Si", 0.0027, 0.25, 0.1555], ["Ge", 0.2472, 0.0, 0.1555], ["Si", 0.0027, 0.75, 0.1555], ["Ge", 0.2472, 0.5, 0.1555], ["Si", 0.5027, 0.25, 0.1555], ["Ge", 0.7472, 0.0, 0.1555], ["Si", 0.5027, 0.75, 0.1555], ["Ge", 0.7472, 0.5, 0.1555], ["Si", 0.1223, 0.125, 0.1166], ["Ge", 0.3778, 0.375, 0.1166], ["Si", 0.1223, 0.625, 0.1166], ["Ge", 0.3778, 0.875, 0.1166], ["Si", 0.6223, 0.125, 0.1166], ["Ge", 0.8778, 0.375, 0.1166], ["Si", 0.6223, 0.625, 0.1166], ["Ge", 0.8778, 0.875, 0.1166], ["Si", 0.9999, 0.0054, 0.0803], ["Ge", 0.2442, 0.2533, 0.0766], ["Si", 0.0006, 0.503, 0.0768], ["Ge", 0.2487, 0.7488, 0.0765], ["Si", 0.4996, 0.0049, 0.0764], ["Ge", 0.7432, 0.2501, 0.0782], ["Si", 0.5006, 0.5047, 0.0774], ["Ge", 0.7408, 0.7487, 0.0763], ["Si", 0.1087, 0.3696, 0.0375], ["Ge", 0.3784, 0.1327, 0.0366], ["Si", 0.1161, 0.8812, 0.0429], ["Ge", 0.377, 0.6241, 0.0362], ["Si", 0.6153, 0.3729, 0.0401], ["Ge", 0.8827, 0.1329, 0.042], ["Si", 0.6107, 0.8743, 0.0376], ["Ge", 0.8705, 0.6209, 0.0372], ["Si", 0.9895, 0.2412, 0.9952], ["Ge", 0.2142, 0.0309, 0.0037], ["Si", 0.9757, 0.78, 0.006], ["Ge", 0.2475, 0.4846, 0.9986], ["Si", 0.4713, 0.2881, 0.9985], ["Ge", 0.7706, 0.9873, 0.0072], ["Si", 0.4967, 0.7476, 0.9952], ["Ge", 0.7681, 0.4548, 0.9987], ["O", 0.7057, 0.8059, 0.834], ["Nb", 0.8759, 0.7058, 0.6391], ["Nb", 0.9364, 0.7693, 0.5417], ["O", 0.2513, 0.2661, 0.4368], ["Nb", 0.8134, 0.2092, 0.4853], ["Nb", 0.3068, 0.2035, 0.8772], ["O", 0.5437, 0.5683, 0.6647], ["O", 0.3992, 0.8223, 0.7415], ["O", 0.0787, 0.0658, 0.6242], ["Nb", 0.5625, 0.3741, 0.9183], ["O", 0.0025, 0.3956, 0.4175], ["O", 0.3438, 0.5072, 0.7034], ["O", 0.5482, 0.0018, 0.7857], ["O", 0.1362, 0.612, 0.4009], ["O", 0.6606, 0.303, 0.8892], ["O", 0.5484, 0.2618, 0.9608], ["O", 0.7441, 0.2468, 0.4377], ["O", 0.3434, 0.1363, 0.7674], ["O", 0.393, 0.8006, 0.9679], ["Nb", 0.9971, 0.1495, 0.902], ["Nb", 0.7085, 0.6431, 0.9289], ["O", 0.8883, 0.3552, 0.9888], ["Nb", 0.2955, 0.1513, 0.7109], ["Nb", 0.0859, 0.2752, 0.4474], ["O", 0.809, 0.41, 0.7851], ["O", 0.1052, 0.4113, 0.4826], ["O", 0.406, 0.3275, 0.8971], ["O", 0.2103, 0.2, 0.8295], ["O", 0.7476, 0.7855, 0.436], ["O", 0.6021, 0.5938, 0.4055], ["O", 0.179, 0.9883, 0.7392], ["O", 0.6482, 0.7649, 0.7583], ["O", 0.1918, 0.7108, 0.7224], ["O", 0.9942, 0.4601, 0.907], ["Nb", 0.1587, 0.1006, 0.79], ["O", 0.7899, 0.0308, 0.8014], ["Nb", 0.6663, 0.9828, 0.9227], ["O", 0.9214, 0.6485, 0.7183], ["O", 0.7946, 0.8005, 0.5163], ["O", 0.563, 0.3126, 0.7723], ["Nb", 0.9661, 0.5048, 0.4928], ["O", 0.0667, 0.1345, 0.4117], ["O", 0.117, 0.1554, 0.9983], ["O", 0.1939, 0.175, 0.6686], ["B", 0.0133, 0.3986, 0.875], ["O", 0.7462, 0.7288, 0.6828], ["O", 0.2454, 0.9844, 0.9566], ["Nb", 0.2564, 0.8725, 0.7123], ["O", 0.5118, 0.9831, 0.9396], ["O", 0.7385, 0.0616, 0.9638], ["O", 0.8914, 0.37, 0.7202], ["O", 0.1547, 0.2263, 0.7401], ["O", 0.6053, 0.6847, 0.9721], ["O", 0.6368, 0.3771, 0.694], ["O", 0.7185, 0.827, 0.9245], ["O", 0.8506, 0.3841, 0.4953], ["Nb", 0.1839, 0.5608, 0.8216], ["O", 0.999, 0.1097, 0.7866], ["O", 0.943, 0.8671, 0.8483], ["Nb", 0.9009, 0.5404, 0.7608], ["O", 0.8343, 0.7347, 0.5912], ["O", 0.6929, 0.4726, 0.9528], ["O", 0.997, 0.1906, 0.4825], ["B", 0.094, 0.1651, 0.6451], ["O", 0.356, 0.0549, 0.8915], ["Nb", 0.8131, 0.7799, 0.7368], ["O", 0.1762, 0.9559, 0.8179], ["O", 0.7213, 0.5353, 0.7352], ["O", 0.0405, 0.8622, 0.5771], ["Nb", 0.6971, 0.5567, 0.6827], ["O", 0.0113, 0.2554, 0.6508], ["O", 0.2882, 0.5269, 0.7793], ["O", 0.9682, 0.2838, 0.8702], ["O", 0.9791, 0.6069, 0.5372], ["Nb", 0.4642, 0.6557, 0.8636], ["O", 0.0674, 0.5267, 0.7734], ["Nb", 0.4619, 0.4107, 0.6763], ["O", 0.6004, 0.0847, 0.4056], ["Nb", 0.5142, 0.8352, 0.7789], ["Nb", 0.3551, 0.9065, 0.9255], ["O", 0.4133, 0.4119, 0.4055], ["Nb", 0.0426, 0.6073, 0.9326], ["Nb", 0.7943, 0.9528, 0.8456], ["O", 0.7233, 0.1891, 0.5234], ["O", 0.9552, 0.1251, 0.7128], ["O", 0.0837, 0.449, 0.847], ["O", 0.7541, 0.9443, 0.7225], ["O", 0.6046, 0.6194, 0.8341], ["O", 0.8142, 0.0225, 0.4743], ["O", 0.4777, 0.7813, 0.895], ["O", 0.1141, 0.438, 0.7038], ["O", 0.7608, 0.6491, 0.8773], ["O", 0.1822, 0.5313, 0.955], ["Nb", 0.862, 0.0444, 0.7483], ["O", 0.1396, 0.7151, 0.8228], ["O", 0.2545, 0.8319, 0.8901], ["Nb", 0.711, 0.3451, 0.7464], ["O", 0.9358, 0.8805, 0.7545], ["O", 0.9121, 0.885, 0.6504], ["O", 0.8151, 0.5392, 0.6461], ["O", 0.4527, 0.1941, 0.8355], ["O", 0.4103, 0.9037, 0.4102], ["O", 0.1687, 0.2196, 0.9049], ["O", 0.877, 0.8763, 0.9912], ["Nb", 0.8596, 0.8693, 0.4673], ["O", 0.9322, 0.6084, 0.4575], ["O", 0.0056, 0.8396, 0.4988], ["O", 0.7473, 0.1835, 0.7459], ["O", 0.3172, 0.5702, 0.8564], ["O", 0.8647, 0.6278, 0.9451], ["O", 0.9608, 0.9137, 0.4236], ["O", 0.4346, 0.7682, 0.819], ["O", 0.8468, 0.6749, 0.784], ["O", 0.5507, 0.5526, 0.9035], ["O", 0.3692, 0.3847, 0.9848], ["O", 0.4174, 0.3676, 0.6329], ["O", 0.0687, 0.7037, 0.8936], ["B", 0.6979, 0.69, 0.8469], ["O", 0.0568, 0.7257, 0.9728], ["Nb", 0.4938, 0.1648, 0.7893], ["Nb", 0.0601, 0.8927, 0.6283], ["Nb", 0.0258, 0.2865, 0.7037], ["O", 0.6479, 0.0103, 0.8707], ["O", 0.4135, 0.2631, 0.7053], ["O", 0.0391, 0.7044, 0.6357], ["O", 0.1955, 0.8726, 0.6629], ["Nb", 0.2096, 0.5465, 0.7318], ["O", 0.9656, 0.189, 0.9505], ["Nb", 0.1117, 0.8629, 0.8595], ["O", 0.8591, 0.0527, 0.8891], ["O", 0.0863, 0.0032, 0.8882], ["O", 0.3668, 0.0067, 0.6969]]}, "structure_after_r2scan": {"lattice_angstrom": [[11.106, 0.0, 0.0], [0.0, 11.106, 0.0], [0.0, 0.0, 35.705]], "sites_fractional": [["Si", 0.0108, 0.0201, 0.3923], ["Ge", 0.3055, 0.3002, 0.3891], ["Si", 0.054, 0.5307, 0.3887], ["Ge", 0.2622, 0.7634, 0.3809], ["Si", 0.4845, 0.9773, 0.3839], ["Ge", 0.6902, 0.1886, 0.3925], ["Si", 0.5112, 0.5013, 0.3836], ["Ge", 0.7121, 0.7155, 0.3916], ["Si", 0.1364, 0.3814, 0.3497], ["Ge", 0.381, 0.1291, 0.3501], ["Si", 0.1204, 0.8922, 0.3504], ["Ge", 0.3861, 0.6249, 0.3462], ["Si", 0.6244, 0.3607, 0.3508], ["Ge", 0.8637, 0.1137, 0.3536], ["Si", 0.6177, 0.8607, 0.3488], ["Ge", 0.8837, 0.6223, 0.3566], ["Si", 0.9997, 0.2485, 0.3142], ["Ge", 0.2484, 0.0067, 0.3107], ["Si", 0.0002, 0.7527, 0.3137], ["Ge", 0.2505, 0.5026, 0.309], ["Si", 0.5031, 0.2493, 0.3099], ["Ge", 0.7435, 0.9931, 0.3113], ["Si", 0.503, 0.7493, 0.308], ["Ge", 0.7541, 0.4965, 0.3141], ["Si", 0.1223, 0.125, 0.2722], ["Ge", 0.3778, 0.375, 0.2722], ["Si", 0.1223, 0.625, 0.2722], ["Ge", 0.3778, 0.875, 0.2722], ["Si", 0.6223, 0.125, 0.2722], ["Ge", 0.8778, 0.375, 0.2722], ["Si", 0.6223, 0.625, 0.2722], ["Ge", 0.8778, 0.875, 0.2722], ["Si", 0.0027, 0.0, 0.2333], ["Ge", 0.2472, 0.25, 0.2333], ["Si", 0.0027, 0.5, 0.2333], ["Ge", 0.2472, 0.75, 0.2333], ["Si", 0.5027, 0.0, 0.2333], ["Ge", 0.7472, 0.25, 0.2333], ["Si", 0.5027, 0.5, 0.2333], ["Ge", 0.7472, 0.75, 0.2333], ["Si", 0.1223, 0.375, 0.1944], ["Ge", 0.3778, 0.125, 0.1944], ["Si", 0.1223, 0.875, 0.1944], ["Ge", 0.3778, 0.625, 0.1944], ["Si", 0.6223, 0.375, 0.1944], ["Ge", 0.8778, 0.125, 0.1944], ["Si", 0.6223, 0.875, 0.1944], ["Ge", 0.8778, 0.625, 0.1944], ["Si", 0.0027, 0.25, 0.1555], ["Ge", 0.2472, 0.0, 0.1555], ["Si", 0.0027, 0.75, 0.1555], ["Ge", 0.2472, 0.5, 0.1555], ["Si", 0.5027, 0.25, 0.1555], ["Ge", 0.7472, 0.0, 0.1555], ["Si", 0.5027, 0.75, 0.1555], ["Ge", 0.7472, 0.5, 0.1555], ["Si", 0.1223, 0.125, 0.1166], ["Ge", 0.3778, 0.375, 0.1166], ["Si", 0.1223, 0.625, 0.1166], ["Ge", 0.3778, 0.875, 0.1166], ["Si", 0.6223, 0.125, 0.1166], ["Ge", 0.8778, 0.375, 0.1166], ["Si", 0.6223, 0.625, 0.1166], ["Ge", 0.8778, 0.875, 0.1166], ["Si", 0.0012, 0.0036, 0.08], ["Ge", 0.2458, 0.2516, 0.0771], ["Si", 0.0012, 0.5021, 0.0769], ["Ge", 0.2498, 0.749, 0.0768], ["Si", 0.5017, 0.0021, 0.0766], ["Ge", 0.7458, 0.2479, 0.0785], ["Si", 0.5019, 0.5032, 0.0777], ["Ge", 0.7433, 0.7469, 0.0764], ["Si", 0.1105, 0.3683, 0.0381], ["Ge", 0.3804, 0.1293, 0.037], ["Si", 0.1175, 0.8789, 0.0419], ["Ge", 0.3789, 0.6233, 0.0363], ["Si", 0.6183, 0.3716, 0.0404], ["Ge", 0.8834, 0.1301, 0.041], ["Si", 0.6152, 0.8729, 0.0371], ["Ge", 0.8718, 0.6193, 0.0364], ["Si", 0.9949, 0.2407, 0.9961], ["Ge", 0.2152, 0.032, 0.0046], ["Si", 0.9764, 0.7782, 0.0053], ["Ge", 0.252, 0.48, 0.0007], ["Si", 0.473, 0.2853, 0.0006], ["Ge", 0.7733, 0.9838, 0.0063], ["Si", 0.5049, 0.743, 0.9966], ["Ge", 0.7728, 0.45, 0.999], ["O", 0.7157, 0.8047, 0.828], ["Nb", 0.9066, 0.6723, 0.6356], ["Nb", 0.9646, 0.7585, 0.5369], ["O", 0.2584, 0.2584, 0.4362], ["Nb", 0.8268, 0.203, 0.4824], ["Nb", 0.3182, 0.1911, 0.8765], ["O", 0.5764, 0.5376, 0.6642], ["O", 0.4319, 0.7736, 0.7473], ["O", 0.1252, 0.0256, 0.6253], ["Nb", 0.5751, 0.3541, 0.9198], ["O", 0.0098, 0.4315, 0.4216], ["O", 0.3783, 0.4742, 0.7105], ["O", 0.5623, 0.9506, 0.7886], ["O", 0.1536, 0.6337, 0.3994], ["O", 0.6726, 0.2703, 0.8937], ["O", 0.549, 0.2517, 0.9627], ["O", 0.7308, 0.2276, 0.4388], ["O", 0.3835, 0.1057, 0.7699], ["O", 0.4003, 0.8007, 0.9702], ["Nb", 0.0039, 0.1381, 0.9034], ["Nb", 0.7076, 0.6348, 0.9279], ["O", 0.8951, 0.3555, 0.9868], ["Nb", 0.3363, 0.1167, 0.7145], ["Nb", 0.0957, 0.2846, 0.4456], ["O", 0.8488, 0.3574, 0.7814], ["O", 0.1176, 0.4161, 0.4812], ["O", 0.4184, 0.3122, 0.8961], ["O", 0.2338, 0.1864, 0.827], ["O", 0.7485, 0.7973, 0.4337], ["O", 0.6033, 0.5963, 0.4046], ["O", 0.2108, 0.9444, 0.7448], ["O", 0.6754, 0.7315, 0.7554], ["O", 0.2203, 0.673, 0.7255], ["O", 0.9995, 0.4468, 0.9088], ["Nb", 0.1842, 0.0744, 0.7912], ["O", 0.785, 0.0546, 0.8003], ["Nb", 0.6775, 0.9752, 0.9208], ["O", 0.9432, 0.6479, 0.7319], ["O", 0.8183, 0.7968, 0.516], ["O", 0.6067, 0.2645, 0.7723], ["Nb", 0.9714, 0.5094, 0.4805], ["O", 0.0607, 0.1485, 0.4084], ["O", 0.1278, 0.1616, 0.9958], ["O", 0.2335, 0.1342, 0.6718], ["B", 0.0202, 0.3847, 0.8771], ["O", 0.7806, 0.6887, 0.6807], ["O", 0.2528, 0.9844, 0.957], ["Nb", 0.2922, 0.8354, 0.7166], ["O", 0.5219, 0.9751, 0.9372], ["O", 0.7465, 0.0556, 0.9614], ["O", 0.9162, 0.3167, 0.7122], ["O", 0.1922, 0.1869, 0.7421], ["O", 0.605, 0.6742, 0.9708], ["O", 0.6632, 0.3483, 0.6932], ["O", 0.7225, 0.8187, 0.9256], ["O", 0.8587, 0.3889, 0.4842], ["Nb", 0.1926, 0.5481, 0.8253], ["O", 0.0213, 0.0802, 0.788], ["O", 0.9495, 0.8642, 0.8479], ["Nb", 0.9192, 0.5191, 0.7693], ["O", 0.8628, 0.7049, 0.5893], ["O", 0.6949, 0.4631, 0.952], ["O", 0.0098, 0.1962, 0.4802], ["B", 0.1383, 0.1237, 0.6465], ["O", 0.3627, 0.0422, 0.8907], ["Nb", 0.8227, 0.7709, 0.7346], ["O", 0.1935, 0.9391, 0.8226], ["O", 0.7662, 0.4968, 0.7339], ["O", 0.0735, 0.832, 0.577], ["Nb", 0.7318, 0.5187, 0.6808], ["O", 0.0564, 0.2161, 0.6504], ["O", 0.3106, 0.5075, 0.7863], ["O", 0.9733, 0.2711, 0.8713], ["O", 0.9927, 0.5952, 0.5283], ["Nb", 0.4667, 0.6411, 0.8665], ["O", 0.0924, 0.5039, 0.7757], ["Nb", 0.4852, 0.3869, 0.678], ["O", 0.5816, 0.0693, 0.4051], ["Nb", 0.5381, 0.7842, 0.7877], ["Nb", 0.3609, 0.9014, 0.9279], ["O", 0.4115, 0.4153, 0.4049], ["Nb", 0.0459, 0.597, 0.9335], ["Nb", 0.8061, 0.9547, 0.8414], ["O", 0.7523, 0.1968, 0.524], ["O", 0.9987, 0.0877, 0.7166], ["O", 0.0935, 0.4334, 0.8494], ["O", 0.8149, 0.9229, 0.7117], ["O", 0.6031, 0.6325, 0.8263], ["O", 0.8315, 0.0158, 0.4749], ["O", 0.4835, 0.7608, 0.8987], ["O", 0.1464, 0.3994, 0.7099], ["O", 0.7491, 0.6511, 0.8752], ["O", 0.1844, 0.5269, 0.9564], ["Nb", 0.8857, 0.027, 0.7506], ["O", 0.1493, 0.7025, 0.8235], ["O", 0.2598, 0.8198, 0.8935], ["Nb", 0.7455, 0.3078, 0.7429], ["O", 0.8972, 0.8632, 0.7727], ["O", 0.9467, 0.8499, 0.6477], ["O", 0.8469, 0.5037, 0.6437], ["O", 0.4766, 0.1696, 0.8365], ["O", 0.3811, 0.8834, 0.4003], ["O", 0.176, 0.2056, 0.9024], ["O", 0.8794, 0.8742, 0.9895], ["Nb", 0.8733, 0.8611, 0.4643], ["O", 0.9318, 0.6438, 0.4547], ["O", 0.0294, 0.8342, 0.4961], ["O", 0.7707, 0.1446, 0.7343], ["O", 0.3189, 0.5573, 0.8625], ["O", 0.8639, 0.618, 0.9423], ["O", 0.9732, 0.9182, 0.4227], ["O", 0.4224, 0.7548, 0.8244], ["O", 0.8693, 0.609, 0.8044], ["O", 0.5613, 0.5308, 0.8988], ["O", 0.3715, 0.3797, 0.9852], ["O", 0.4237, 0.3503, 0.6361], ["O", 0.0719, 0.6907, 0.8928], ["B", 0.7017, 0.6917, 0.8429], ["O", 0.052, 0.7219, 0.9707], ["Nb", 0.5347, 0.1232, 0.7938], ["Nb", 0.0976, 0.8533, 0.628], ["Nb", 0.0609, 0.2481, 0.703], ["O", 0.6582, 0.9918, 0.8673], ["O", 0.4491, 0.229, 0.7043], ["O", 0.0711, 0.6678, 0.6336], ["O", 0.224, 0.836, 0.6684], ["Nb", 0.2386, 0.5133, 0.7378], ["O", 0.9688, 0.1809, 0.9509], ["Nb", 0.1166, 0.8467, 0.8631], ["O", 0.8639, 0.0476, 0.8862], ["O", 0.088, 0.9854, 0.8919], ["O", 0.4035, 0.9669, 0.7024]]}, "definitions": "The barrier for holes is the channel's valence edge less the insulator's, and that for electrons is the insulator's conduction edge less the channel's. By our own rule, the glass's valence edge passes over one filled level for every 20 anions, which in oxides usually puts it 0.2 to 0.7 eV under the highest, and with nitrogen can put it further. Its conduction edge passes over up to as many empty levels that are spread over fewer than ten atoms.", "notes_on_the_results": {"why_null": "Most of this design's stacks have no gap, so charge can cross their interfaces and pin the line-up. The mean barriers are left null, as are those of each stack with no gap."}, "run_times": ["r²SCAN and HSE06 on the channel's crystal in our DFT code (8 atoms): 40 s on 16 vCPUs (AMD EPYC).", "melt, quench and vibrations of the glass with PET-MAD, 6 runs (102 atoms): 2,247 to 5,126 s each on 4 vCPUs (AMD EPYC).", "r²SCAN relaxation of the glass in our DFT code, 6 runs (102 atoms): 232 to 1,225 s each on 16 vCPUs (AMD EPYC, Intel Xeon).", "levels of the glass in our DFT code, once with HSE06 and twice with dielectric-dependent PBE0, 6 runs (102 atoms): 323 to 608 s each on 16 vCPUs (AMD EPYC, Intel Xeon).", "melt and quench of the insulator on the channel with PET-MAD, 10 runs (220 atoms): 597 to 1,780 s each on 16 vCPUs (AMD EPYC, Intel Xeon).", "r²SCAN relaxation of the stack in our DFT code, 10 runs (220 atoms): 299 to 1,077 s each on 16 vCPUs (AMD EPYC, Intel Xeon)."]}